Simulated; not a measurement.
{"material": "amorphous SiO₂/largely crystalline HfO₂ with an oxide layer of 50% Ba and 50% Sr", "family": "dipole layers between amorphous silica and largely crystalline hafnia", "design": {"dopant": "Ba", "codopant": "Sr", "share": 50}, "added_cations_1e14_per_cm2": {"Ba": 3.63, "Sr": 3.63}, "method": "Learned potentials made this structure. NEP89 quenched the two films, and PET-MAD relaxed them, and then, with every mass set to 25 u, melted the middle of the stack at 5000 K, held it at 3200 K for 4.5 ps, cooled it to 1400 K in 9 ps and then to 100 K, and relaxed it. r²SCAN at 500 eV (PAW, Γ point, dipole correction) then relaxed it for up to 12 steps, towards 0.12 eV/Å. Atoms tagged 0 stayed where the potentials put them, and those tagged 2 moved as one body. The undoped stacks' and crystalline oxides' values were calculated beforehand in the DFT code, with the same PAW files. A threshold shift is the vacuum step of a blank, which is the same stack with a layer of HfO₂, less this stack's.", "check_against_measurements": "This method missed its check: for six elements, differences between mean shifts were 0.32 V off, where 0.25 was allowed and predicting no change gives 0.44. That supports a large change's direction, and not its size. The other quantities are unchecked. No measured shift was compared for Ba. Measured with Sr alone, in other stacks: the most negative of five caps of unknown dose (Kirsch et al., Applied Physics Letters, 2008), whose shifts were 0.25 to 0.6 V in size (Sivasubramani et al., VLSI Symposium 2007).", "limits": "There is no silicon channel, gate metal or fixed charge, and the layer was put at the interface by hand. The potentials have no explicit long-range electrostatics. PET-MAD's energies favour large dipoles more than r²SCAN's do, so it probably exaggerates differences between layers. The slab's free faces can set its gap. The melt's height is fixed by an assumed volume for each oxide, which the added thickness mostly repeats.", "note": "This is one small glass. Its step scatters from glass to glass by 0.6 to 1.2 V, depending on the layer, so only the mean of many is a prediction. A state's shares are as the DFT code divides it among the atoms, and another division would give other shares.", "zero_of_the_shifts": "The blank only adds HfO₂ to HfO₂, which should shift nothing, yet its vacuum step lies 0.26 ± 0.05 V from that of the stack with no layer, for an unknown cause. So the zero of these shifts is unsure by about that much, and those from the blank were mostly more negative than the measured ones.", "threshold_shift_of_all_cells_V": {"mean": -1.174, "standard_error": 0.09, "cells": 127, "mean_from_the_stack_with_no_layer": -0.912}, "r2SCAN": {"vacuum_step_hafnia_less_silica_eV": -1.121, "slab_gap_eV": 3.943, "highest_filled_state_shares": {"Si": 0.04, "O": 0.94, "Hf": 0.0, "Sr": 0.01, "Ba": 0.0}, "lowest_empty_state_shares": {"Si": 0.02, "O": 0.54, "Hf": 0.12, "Sr": 0.18, "Ba": 0.14}, "threshold_shift_V": -0.48, "largest_force_left_eV_per_angstrom": 0.097, "dopants": {"Ba": {"effective_coordination_number": 4.51, "oxygen_bond_angstrom": 2.662, "share_of_its_oxygens_on_Si": 0.67, "share_of_its_oxygens_on_Hf": 0.47}, "Sr": {"effective_coordination_number": 5.01, "oxygen_bond_angstrom": 2.493, "share_of_its_oxygens_on_Si": 0.44, "share_of_its_oxygens_on_Hf": 0.56}}, "Si_O_Si_bridges": 42, "oxygens_on_one_Si": 12, "O_O_bonds": 0}, "structure_from_the_learned_potentials": {"cell_angstrom": [10.5, 10.5, 29.0], "elements": "Si Si Si Si O Si O O O O O O O O Si O Si O O O O Si Si O Si O Si Si O Si O Si O O Si O O Si Si O Si O O O Si O Si O O O O O O O O Si O O O Si O O O O O O Si O O O Si O O O O Hf Hf Hf O O Hf O Hf O Hf O O Hf O O Hf Hf O O Hf Hf O O Hf Hf O O O O Hf O O Hf O Hf O O Hf O O O O O O O Hf O O O O Hf Hf O O O O O Hf Hf O O O O O O O O Hf Hf Sr Sr O O O O O Ba Sr O O Ba Sr Ba Ba O", "tags": "1011010101001010100110011001000000101001000111001101111100101101010111101222222221111221111221211111112211122121212122121112112122111222121222221111111111111111", "positions_angstrom": [[5.219, 10.445, 11.69], [0.029, 0.477, 6.081], [3.899, 2.528, 11.8], [1.865, 2.43, 9.673], [0.359, 4.674, 5.442], [9.446, 2.652, 10.802], [9.82, 3.483, 7.464], [9.0, 1.148, 11.383], [0.684, 6.24, 7.652], [6.513, 0.614, 10.999], [0.181, 1.954, 5.43], [3.672, 9.9, 7.734], [9.625, 9.252, 13.785], [10.15, 7.222, 5.453], [4.303, 3.957, 9.338], [7.643, 7.976, 5.531], [10.38, 6.015, 9.051], [6.54, 6.491, 7.329], [8.519, 3.264, 5.161], [4.256, 10.006, 10.445], [1.06, 8.676, 11.93], [5.299, 6.483, 8.341], [2.772, 0.63, 7.132], [3.316, 3.198, 15.474], [7.986, 10.462, 10.868], [7.267, 3.893, 7.384], [9.726, 9.904, 8.602], [4.178, 4.22, 14.448], [4.418, 3.445, 7.833], [9.18, 8.419, 5.958], [9.658, 9.838, 5.282], [4.358, 3.107, 6.262], [4.987, 6.878, 5.25], [2.139, 1.494, 8.36], [1.652, 2.951, 15.367], [1.559, 10.446, 6.29], [5.497, 9.383, 12.853], [0.732, 6.16, 6.022], [6.57, 6.749, 5.741], [5.083, 7.967, 8.999], [3.713, 6.039, 5.913], [9.44, 8.628, 7.577], [3.912, 6.239, 7.517], [4.86, 3.052, 10.582], [3.879, 9.06, 9.168], [3.69, 3.727, 12.875], [8.556, 4.02, 8.338], [9.779, 0.637, 7.526], [4.493, 1.198, 12.522], [10.026, 6.679, 12.909], [2.232, 6.563, 5.52], [0.303, 2.33, 9.974], [5.211, 5.326, 9.495], [8.018, 9.113, 11.716], [8.34, 3.182, 9.713], [0.166, 8.107, 13.28], [7.074, 5.351, 5.09], [8.817, 5.601, 8.661], [9.492, 3.535, 12.136], [9.993, 3.36, 5.853], [0.361, 4.922, 10.056], [2.506, 1.993, 11.137], [3.708, 4.437, 5.565], [0.491, 9.895, 9.59], [3.584, 1.677, 6.173], [3.673, 5.72, 14.737], [7.146, 3.866, 5.759], [2.675, 3.879, 9.529], [10.455, 7.438, 9.868], [8.326, 10.123, 9.349], [1.041, 8.54, 10.309], [5.812, 2.971, 5.529], [7.902, 2.559, 19.503], [0.78, 6.534, 23.857], [7.784, 6.533, 23.85], [4.283, 10.415, 22.379], [6.033, 2.579, 23.48], [7.783, 10.417, 22.381], [6.033, 4.05, 22.087], [9.535, 6.578, 21.894], [9.532, 2.579, 23.486], [6.25, 8.127, 18.071], [4.218, 9.405, 18.287], [6.086, 0.153, 18.229], [0.755, 9.353, 18.651], [6.034, 6.577, 21.894], [9.534, 4.05, 22.095], [4.289, 4.11, 18.718], [5.689, 5.556, 18.08], [4.272, 5.449, 20.271], [7.811, 9.33, 18.642], [7.784, 5.164, 22.376], [7.779, 3.727, 23.907], [0.854, 5.413, 20.254], [0.783, 5.166, 22.382], [7.516, 9.103, 13.678], [2.69, 2.919, 18.368], [4.284, 7.934, 19.753], [0.974, 4.163, 18.544], [2.605, 1.483, 19.78], [5.707, 2.827, 18.03], [4.37, 2.71, 20.2], [2.53, 1.33, 21.897], [2.532, 9.303, 22.096], [9.468, 1.422, 19.838], [0.812, 0.13, 20.26], [2.478, 0.13, 18.263], [0.781, 10.417, 22.382], [6.035, 1.327, 21.896], [6.064, 6.782, 19.704], [2.529, 6.581, 21.898], [7.81, 7.958, 20.07], [4.283, 5.165, 22.378], [4.352, 9.324, 16.309], [4.285, 6.532, 23.852], [2.329, 8.126, 18.063], [9.532, 9.301, 22.09], [4.284, 3.724, 23.905], [4.279, 0.188, 20.136], [6.034, 9.299, 22.09], [6.045, 1.572, 19.699], [7.755, 0.118, 20.263], [7.768, 5.476, 20.11], [0.782, 1.284, 23.857], [9.533, 0.186, 18.256], [9.529, 6.692, 19.728], [2.533, 2.579, 23.482], [0.574, 2.622, 19.734], [7.781, 8.975, 23.907], [0.78, 8.977, 23.908], [9.534, 8.176, 18.193], [2.585, 5.446, 18.199], [2.531, 6.842, 19.74], [2.532, 7.829, 23.484], [4.284, 8.974, 23.906], [0.783, 3.727, 23.91], [1.087, 4.009, 14.295], [7.783, 1.284, 23.856], [0.767, 7.932, 20.068], [4.282, 1.282, 23.851], [2.533, 4.051, 22.093], [9.532, 1.33, 21.9], [6.033, 7.827, 23.48], [9.532, 7.828, 23.48], [1.199, 4.992, 12.193], [5.427, 7.002, 15.95], [7.441, 0.243, 14.74], [1.438, 1.397, 15.011], [1.319, 7.937, 14.405], [5.738, 3.945, 14.665], [7.144, 7.321, 14.331], [9.566, 1.534, 14.061], [1.492, 6.087, 15.841], [0.769, 3.456, 16.671], [2.52, 8.29, 9.669], [7.813, 5.624, 12.414], [7.707, 4.264, 17.882], [5.513, 1.386, 15.851], [2.868, 9.873, 14.297], [9.857, 5.38, 18.152]]}, "structure_after_r2SCAN": {"cell_angstrom": [10.5, 10.5, 29.0], "elements": "Si Si Si Si O Si O O O O O O O O Si O Si O O O O Si Si O Si O Si Si O Si O Si O O Si O O Si Si O Si O O O Si O Si O O O O O O O O Si O O O Si O O O O O O Si O O O Si O O O O Hf Hf Hf O O Hf O Hf O Hf O O Hf O O Hf Hf O O Hf Hf O O Hf Hf O O O O Hf O O Hf O Hf O O Hf O O O O O O O Hf O O O O Hf Hf O O O O O Hf Hf O O O O O O O O Hf Hf Sr Sr O O O O O Ba Sr O O Ba Sr Ba Ba O", "tags": "1011010101001010100110011001000000101001000111001101111100101101010111101222222221111221111221211111112211122121212122121112112122111222121222221111111111111111", "positions_angstrom": [[5.262, 10.398, 11.647], [0.029, 0.477, 6.081], [3.953, 2.437, 11.719], [1.89, 2.422, 9.668], [0.359, 4.674, 5.442], [9.475, 2.615, 10.781], [9.82, 3.483, 7.464], [9.034, 1.101, 11.302], [0.684, 6.24, 7.652], [6.538, 0.562, 10.938], [0.181, 1.954, 5.43], [3.672, 9.9, 7.734], [9.711, 8.982, 13.789], [10.15, 7.222, 5.453], [4.327, 3.936, 9.335], [7.643, 7.976, 5.531], [10.383, 5.994, 9.053], [6.54, 6.491, 7.329], [8.519, 3.264, 5.161], [4.25, 9.978, 10.44], [1.109, 8.512, 11.939], [5.299, 6.483, 8.341], [2.772, 0.63, 7.132], [3.662, 2.98, 15.245], [8.01, 10.433, 10.807], [7.267, 3.893, 7.384], [9.726, 9.904, 8.602], [4.332, 4.143, 14.239], [4.418, 3.445, 7.833], [9.18, 8.419, 5.958], [9.658, 9.838, 5.282], [4.358, 3.107, 6.262], [4.987, 6.878, 5.25], [2.139, 1.494, 8.36], [2.054, 2.478, 15.157], [1.559, 10.446, 6.29], [5.584, 9.307, 12.775], [0.732, 6.16, 6.022], [6.57, 6.749, 5.741], [5.078, 7.96, 9.005], [3.713, 6.039, 5.913], [9.44, 8.628, 7.577], [3.912, 6.239, 7.517], [4.911, 2.945, 10.49], [3.868, 9.05, 9.155], [3.768, 3.705, 12.708], [8.556, 4.02, 8.338], [9.779, 0.637, 7.526], [4.572, 1.151, 12.486], [10.008, 6.467, 12.773], [2.232, 6.563, 5.52], [0.332, 2.319, 9.959], [5.216, 5.317, 9.494], [8.131, 9.093, 11.652], [8.358, 3.189, 9.724], [0.206, 7.825, 13.24], [7.074, 5.351, 5.09], [8.817, 5.601, 8.661], [9.569, 3.416, 12.155], [9.993, 3.36, 5.853], [0.378, 4.897, 10.046], [2.545, 1.909, 11.095], [3.708, 4.437, 5.565], [0.453, 9.871, 9.643], [3.584, 1.677, 6.173], [3.742, 5.583, 14.629], [7.146, 3.866, 5.759], [2.702, 3.874, 9.566], [10.444, 7.421, 9.841], [8.289, 10.117, 9.275], [1.034, 8.492, 10.312], [5.812, 2.971, 5.529], [8.652, 1.914, 19.285], [1.52, 5.877, 23.62], [8.524, 5.876, 23.613], [5.023, 9.758, 22.142], [6.773, 1.922, 23.243], [8.523, 9.76, 22.144], [6.773, 3.393, 21.85], [10.275, 5.921, 21.657], [10.272, 1.922, 23.249], [6.923, 7.521, 17.857], [5.029, 8.81, 18.088], [6.803, -0.466, 18.002], [1.474, 8.701, 18.43], [6.774, 5.92, 21.657], [10.274, 3.393, 21.859], [5.015, 3.477, 18.508], [6.429, 4.916, 17.873], [5.01, 4.816, 20.045], [8.534, 8.696, 18.391], [8.524, 4.507, 22.14], [8.519, 3.07, 23.67], [1.574, 4.759, 20.024], [1.523, 4.509, 22.145], [7.632, 8.957, 13.585], [3.435, 2.248, 18.1], [4.967, 7.282, 19.481], [1.724, 3.484, 18.339], [3.325, 0.83, 19.55], [6.435, 2.207, 17.791], [5.099, 2.07, 19.967], [3.27, 0.673, 21.66], [3.272, 8.646, 21.859], [10.215, 0.767, 19.609], [1.539, -0.518, 20.031], [3.208, -0.539, 18.061], [1.521, 9.76, 22.146], [6.775, 0.67, 21.66], [6.782, 6.143, 19.476], [3.269, 5.924, 21.662], [8.538, 7.319, 19.809], [5.023, 4.508, 22.141], [4.976, 8.809, 16.112], [5.025, 5.874, 23.615], [2.932, 7.412, 17.766], [10.272, 8.644, 21.854], [5.024, 3.067, 23.668], [5.026, -0.45, 19.908], [6.774, 8.642, 21.853], [6.79, 0.944, 19.467], [8.499, -0.531, 20.017], [8.509, 4.833, 19.868], [1.522, 0.627, 23.62], [10.262, -0.47, 18.024], [10.257, 6.056, 19.503], [3.273, 1.922, 23.246], [1.342, 1.961, 19.551], [8.521, 8.318, 23.67], [1.52, 8.32, 23.671], [10.266, 7.512, 17.932], [3.31, 4.775, 17.99], [3.23, 6.193, 19.499], [3.272, 7.172, 23.247], [5.024, 8.317, 23.669], [1.523, 3.07, 23.673], [1.264, 3.518, 14.214], [8.523, 0.627, 23.619], [1.484, 7.299, 19.864], [5.022, 0.625, 23.614], [3.273, 3.394, 21.856], [10.272, 0.673, 21.663], [6.773, 7.17, 23.243], [10.272, 7.171, 23.243], [1.199, 4.813, 12.221], [5.836, 6.385, 15.816], [7.661, 0.16, 14.554], [2.025, 0.938, 14.689], [1.345, 7.518, 14.349], [5.932, 4.093, 14.328], [7.275, 7.14, 14.147], [9.985, 1.174, 13.861], [1.685, 5.775, 15.918], [1.237, 2.695, 16.57], [2.504, 8.289, 9.633], [7.749, 5.339, 12.376], [8.471, 3.617, 17.688], [5.642, 0.99, 15.646], [3.221, 9.162, 14.224], [10.632, 4.79, 17.912]]}, "run_times": ["melt and quench of 2 cells with the learned potential PET-MAD, 64 runs (160 atoms): 2,020 to 5,320 s each on 4 vCPUs (AMD EPYC, Intel Xeon).", "r²SCAN relaxation, 127 runs (160 atoms): 115 to 1,219 s each on 16 vCPUs (AMD EPYC, Intel Xeon).", "HSE06 single point, 4 runs (160 atoms): 393 to 486 s each on 16 vCPUs (AMD EPYC)."]}